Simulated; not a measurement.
{"formula": "PtScF6", "space_group": "P-1", "property": "a calculation that gave no result", "of": {"calculation": "magnetocrystalline anisotropy", "settings": {"functional": "r2SCAN", "self-consistent": false}}, "method": {"name": "magnetocrystalline anisotropy, for the crystal as relaxed in r²SCAN", "program": "dft"}, "notes": ["The remaining notes are on the crystal's structure and ground state.", "The magnetic orders were compared without spin–orbit coupling, which is strong on Pt, and can change which is lowest.", "r²SCAN can choose the wrong magnetic order, or give one to a crystal that really has none."], "caution": "The crystal's structure or ground state is in some doubt; see the notes after the results.", "structure": {"cell": {"a": 5.12, "b": 5.118, "c": 5.557, "alpha": 63.66, "beta": 89.53, "gamma": 61.51}, "sites": [["Pt", "1a", 0, 0, 0], ["Sc", "1f", 0.5, 0, 0.5], ["F", "2i", 0.1168, 0.1323, 0.2464], ["F", "2i", 0.2369, 0.149, 0.7485], ["F", "2i", 0.4112, 0.4688, 0.2664]], "relaxed_in": "r²SCAN", "starting_structure": "a calculated one from the Alexandria database"}, "ground_state": {"method": "r²SCAN", "program": "dft", "energy_above_hull_meV_per_atom": 81, "magnetic_order": "antiferromagnetic"}, "notes_on_the_results": {"notes": ["The anisotropy is not settled, since second variation couldn't be solved, and self-consistent runs alone aren't made for an order of so low a symmetry. The finest k-mesh has 48 points, with a smearing of 0.05 eV.", "The remaining notes are on the crystal's structure and ground state.", "Without a U, the gap in r²SCAN of a compound with moments on an open d shell can be several times too narrow."]}, "run_times": {"this_calculation": ["r²SCAN single point with force-theorem magnetic anisotropy, stopped by an error (16 atoms, 48 k-points, spin-polarised): 17 s on 16 vCPUs (AMD EPYC).", "r²SCAN single point (16 atoms, 48 k-points, spin-polarised): 11 s on 16 vCPUs (AMD EPYC).", "pymatgen, Ewald sums of magnetic dipoles: 1 s on 4 vCPUs (AMD EPYC).", "Together these used 7.5 vCPU-minutes."]}}